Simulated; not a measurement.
{"property": "hyperfine couplings of a paramagnetic defect, as ESR and ENDOR would see them", "host": "silicon", "formula": "Si", "defect": "Au on a site of Si next to Te on a site of Si", "symbol": "Au_Si–Te_Si", "charge": 1, "spin_S": "1", "method": "Every coupling is calculated by DFT, and not measured, in the plane-wave PAW program VASP 6.6.1 (a patched build), with the tensors as in Szász, Hornos, Marsman and Gali (Phys. Rev. B 88, 075202). Each is under its method's name: the screened hybrid HSE06; DD-PBE0, an unscreened hybrid with a share of 1/ε∞ = 0.089 of exact exchange (with ε∞ from HSE06 in our DFT code); the meta-GGA r²SCAN; or the GGA PBEsol. With less exact exchange a trapped carrier tends to spread further. The cell has 216 sites, on r²SCAN's lattice from our DFT code, with the Γ point alone, a cutoff of 400 eV and the PAW files Au, Si_GW and Te_GW. The starting structure and the spin came from an earlier search over sites, shapes and spins, in r²SCAN and HSE06 in our DFT code. HSE06 relaxed it at that spin, aiming at forces under 0.05 eV/Å. Each method was then made self-consistent at that one structure and spin, from HSE06's orbitals. To show the one k-point's error, which is probably smaller in the hybrids, PBEsol was also run on a 2×2×2 Monkhorst–Pack mesh. The contact term includes VASP's perturbative term for the core's polarisation at Au, which VASP finds with a GGA's potential in every method. It leaves out the frozen core's polarisation at Si and Te. No quadrupole coupling is given for Au, as the field gradient there depends too much on the PAW file or on spin–orbit coupling. No zero-field splitting is given, since this method can't give one for spins on heavier atoms or on separate anions. The calculation is scalar-relativistic, with no spin–orbit coupling, and so has no g shift and no orbital term. It has no vibrations either. Nuclear spins, moments and abundances are from EasySpin's table, after Stone (IAEA INDC(NDS)-0658 and 0650).", "lab_check": "For transition-metal guests' own nuclei, the method missed its check against 28 measured couplings: HSE06's median error in a coupling's size was 39%, with 8 within 30%. DD-PBE0's was 39%, r²SCAN's 51% and PBEsol's 48%. Even the 16 d³ and d⁵ ions of V to Fe, which have little orbital moment, were all too small in size in HSE06, by 30 to 57%. The 5 d⁷ and d⁸ ions of Co, Ni and Cu, whose orbital term is left out, were all too large, by 15 to 216%. For nuclei other than transition-metal guests' own, the method passed its check against 73 measured couplings of 45 centres: HSE06's median error in a coupling's size was 7%, with 65 within 30%. DD-PBE0's was 7%, r²SCAN's 10% and PBEsol's 19%. HSE06's median error in 16 measured quadrupole couplings' sizes was 8%, and 58 of 71 centres had the point group of their source's model. Signs weren't checked, and many of the measured values were read from abstracts or from others' tables. Another 8 measured centres have no finished calculation.", "known_error": "In tests in HSE06 on a few centres, the largest coupling of the atom with the most spin changed by up to 7% in a cell twice as large (5 centres, in SiC, AlN, Si₃N₄ and HfO₂), by up to 3% with a higher cutoff and finer grids (9 centres), and by under 1% when relaxed further (10). In the first two of those tests, weaker couplings changed by up to 11% and 6%. All of those were at the Γ point. For five more centres in smaller cells of InGaZnO₄, In₂O₃ and ZnO, three of them at a mean-value point, the higher cutoff and finer grids changed none by over 4%. In narrower gaps the spin reaches further, and the errors are larger: for Se⁺ in Si, in PBEsol, 512 sites on a mesh changed the nearest Si's coupling by about 20%, and a weaker one by over a factor of two. Each PAW file was tested on a few small radicals or free ions, against all-electron X2C in PySCF in the same functional, with the coupling's operator by our own code. Each isotope below has VASP's error in a for the worst test with s-like spin, and for the worst with pure p or d spin, whose a comes from polarisation alone, where there was such a test. Those errors are percentages of the all-electron HSE06 value, and a positive one lies on the side away from zero. With p or d spin, much of r²SCAN's and PBEsol's difference from HSE06 in a is this error in the core's treatment, so b and the atoms' spins compare the functionals more fairly. The field gradients weren't tested in that way. Quadrupole couplings of B, Zn, Ga, Ge and In may be somewhat off. Searching 61 defects again, with three times the random moves, found a lower state at 7 of their 183 stable charges (4%).", "definitions": "Couplings are for H = S·A·I, with the state's whole spin S, and include the sign of the isotope's magnetic moment. The isotropic part a is the contact term. The axial part b is half of the dipolar principal value of largest size, so an axial tensor has a + 2b along its axis and a − b across it. At g = 2, 28.0 MHz splits a line by 1 mT. Vzz is the electric field gradient's principal value of largest size, and η is |Vxx − Vyy|/|Vzz|. In the methods other than HSE06, b and Vzz are from the principal values whose axes lie nearest to HSE06's. An atom's spin is the net spin, in electrons, of all the space that is nearer to it than to any other atom, so a vacancy's is shared among its neighbours. The parts by angular momentum are those within its PAW sphere, which misses much of a diffuse orbital and can take in some of a neighbour's. Places are in Å from the defect's middle. They and the axes are in the Cartesian frame of the primitive cell below. A small v is a vacancy.", "notes": ["Another state, with S = 0, was relaxed too, and in HSE06 lies 0.01 eV above this one, which is too close to tell which is the ground state.", "Spin lies in the d shell of Au. Except in high-spin d⁵ and octahedral d³, the missing orbital term can change its couplings by up to a factor of three, or even their sign."], "structure_in_HSE06": {"in_words": "One Au lies on a 4-fold site of Si, with 3 Si at 2.40 Å and 1 Te at 2.74 Å. One Te lies on a 4-fold site of Si, with 3 Si at 2.57 Å and 1 Au at 2.74 Å. Those two atoms are 2.74 Å apart.", "atoms_as_element_x_y_z_spin": ["Au -0.79 -0.79 -0.79 0.36", "Te 0.79 0.79 0.79 0.01", "Si -2.09 -2.09 0.76 0.26", "Si -2.09 0.76 -2.08 0.26", "Si 0.76 -2.09 -2.08 0.26", "Si 2.25 -0.73 2.26 0.01", "Si 2.26 2.26 -0.73 0.01", "Si -0.73 2.25 2.26 0.01"]}, "spin_on_all_atoms_by_element": {"HSE06": {"Au": 0.36, "Si": 1.63, "Te": 0.01}, "DD-PBE0": {"Au": 0.33, "Si": 1.65, "Te": 0.02}, "r²SCAN": {"Au": 0.33, "Si": 1.66, "Te": 0.01}, "PBEsol": {"Au": 0.3, "Si": 1.69, "Te": 0.02}, "PBEsol on the mesh": {"Au": 0.31, "Si": 1.67, "Te": 0.02}}, "isotopes": {"¹²⁵Te": {"I": "1/2", "γ/2π_MHz/T": -13.545, "natural_abundance_percent": 7.07, "tests_on_radicals": {"with s-like spin": {"all_electron_a_in_HSE06_MHz": -3150, "VASP's_error_percent": {"HSE06": -4, "r²SCAN": -17, "PBEsol": 0}}, "with pure p spin": {"all_electron_a_in_HSE06_MHz": 307, "VASP's_error_percent": {"HSE06": 92, "r²SCAN": 212, "PBEsol": 50}}, "VASP's_error_in_b_in_HSE06_percent": 3}}, "¹⁹⁷Au": {"I": "3/2", "γ/2π_MHz/T": 0.741, "Q_barn": 0.547, "natural_abundance_percent": 100.0, "tests_on_radicals": {"with pure d spin": {"all_electron_a_in_HSE06_MHz": -179, "VASP's_error_percent": {"HSE06": -9, "PBEsol": 14}}, "with s-like spin": {"all_electron_a_in_HSE06_MHz": 2786, "VASP's_error_percent": {"HSE06": 5, "r²SCAN": 8, "PBEsol": 12}}, "VASP's_error_in_b_in_HSE06_percent": 25}}, "²⁹Si": {"I": "1/2", "γ/2π_MHz/T": -8.465, "natural_abundance_percent": 4.6832, "tests_on_radicals": {"with s-like spin": {"all_electron_a_in_HSE06_MHz": -416, "VASP's_error_percent": {"HSE06": 1, "r²SCAN": -5, "PBEsol": 2}}, "with pure p spin": {"all_electron_a_in_HSE06_MHz": -145, "VASP's_error_percent": {"HSE06": 3, "r²SCAN": -15, "PBEsol": 8}}, "VASP's_error_in_b_in_HSE06_percent": -1}}}, "about_the_shells": "No symmetry was imposed on the runs. The approximate point group has those of the crystal's operations that keep the nearby atoms within 0.07 Å (0.2 Å in a flexible network, if its bonds match), and the main spins and their couplings within 15%, in HSE06 or on a mesh if one was run. Spins and tensors are averaged over it, since the supercell and its k-point often have less symmetry than the defect. Where they split like nuclei by more than that, the group found is too low. A shell is the nuclei of one element that lie about as far from the defect's middle and whose principal values match within about 5% of the largest, by symmetry or by chance. Its values are their mean, and its place, neighbours and axis are those of one of them. Only the defect's own atoms, those with the most spin and the most strongly coupled are given, and none that lies nearly as close to the defect's image in the next cell. The values are for one frozen structure, whose spin can be gathered on fewer atoms than ESR finds. A real centre that hops or tunnels between like distortions shows their average, and one on another of the host's sites may differ.", "approximate_point_group": "C3v", "shells": [{"nucleus": "¹²⁵Te", "count": 1, "role": "the defect's own", "place_Å": "0.79 0.79 0.79", "from_the_nearest_atom_with_the_most_spin_Å": 2.74, "neighbours": "3 Si at 2.57 Å and 1 Au at 2.74 Å", "spin_on_each_atom": {"HSE06": 0.013, "DD-PBE0": 0.015, "r²SCAN": 0.011, "PBEsol": 0.018, "PBEsol on the mesh": 0.019}, "spin_in_its_sphere_in_HSE06": {"s": -0.002, "p": -0.007, "d": 0.008}, "isotropic_a_MHz": {"HSE06": 74.0, "DD-PBE0": 59.0, "r²SCAN": 38.7, "PBEsol": 46.9, "PBEsol on the mesh": 44.8}, "axial_b_MHz": {"HSE06": 4.26, "DD-PBE0": 3.78, "r²SCAN": 4.08, "PBEsol": 3.77, "PBEsol on the mesh": 2.1}, "principal_values_in_HSE06_MHz": [82.5, 69.7, 69.7], "axis_of_b_in_HSE06": "0.58 0.58 0.58"}, {"nucleus": "¹⁹⁷Au", "count": 1, "role": "the defect's own and the one with the most spin in HSE06", "place_Å": "-0.79 -0.79 -0.79", "neighbours": "3 Si at 2.40 Å and 1 Te at 2.74 Å", "spin_on_each_atom": {"HSE06": 0.358, "DD-PBE0": 0.333, "r²SCAN": 0.332, "PBEsol": 0.297, "PBEsol on the mesh": 0.309}, "spin_in_its_sphere_in_HSE06": {"s": -0.01, "p": 0.18, "d": 0.061}, "isotropic_a_MHz": {"HSE06": -53.0, "DD-PBE0": -38.2, "r²SCAN": -54.7, "PBEsol": -19.4, "PBEsol on the mesh": -20.0}, "core's_part_of_a_in_HSE06_MHz": -2.83, "axial_b_MHz": {"HSE06": -11.4, "DD-PBE0": -10.4, "r²SCAN": -10.7, "PBEsol": -9.01, "PBEsol on the mesh": -9.36}, "principal_values_in_HSE06_MHz": [-75.9, -41.6, -41.6], "axis_of_b_in_HSE06": "0.58 0.58 0.58"}, {"nucleus": "²⁹Si", "count": 3, "place_Å": "0.76 -2.09 -2.08", "from_the_nearest_atom_with_the_most_spin_Å": 2.4, "neighbours": "3 Si at 2.32 to 2.34 Å and 1 Au at 2.40 Å", "spin_on_each_atom": {"HSE06": 0.26, "DD-PBE0": 0.236, "r²SCAN": 0.243, "PBEsol": 0.205, "PBEsol on the mesh": 0.211}, "spin_in_its_sphere_in_HSE06": {"s": 0.011, "p": 0.096, "d": 0.005}, "isotropic_a_MHz": {"HSE06": -40.7, "DD-PBE0": -33.7, "r²SCAN": -41.5, "PBEsol": -29.7, "PBEsol on the mesh": -33.4}, "axial_b_MHz": {"HSE06": -15.5, "DD-PBE0": -13.9, "r²SCAN": -14.4, "PBEsol": -11.7, "PBEsol on the mesh": -11.9}, "principal_values_in_HSE06_MHz": [-71.6, -25.5, -25.0], "axis_of_b_in_HSE06": "0.63 -0.55 -0.55"}, {"nucleus": "²⁹Si", "count": 6, "place_Å": "3.46 -4.73 -1.99", "from_the_nearest_atom_with_the_most_spin_Å": 5.92, "neighbours": "4 Si at 2.35 to 2.36 Å", "spin_on_each_atom": {"HSE06": 0.034, "DD-PBE0": 0.034, "r²SCAN": 0.035, "PBEsol": 0.034, "PBEsol on the mesh": 0.035}, "spin_in_its_sphere_in_HSE06": {"s": 0.003, "p": 0.013, "d": 0.001}, "isotropic_a_MHz": {"HSE06": -10.3, "DD-PBE0": -9.73, "r²SCAN": -12.1, "PBEsol": -9.95, "PBEsol on the mesh": -12.0}, "axial_b_MHz": {"HSE06": -2.32, "DD-PBE0": -2.29, "r²SCAN": -2.33, "PBEsol": -2.16, "PBEsol on the mesh": -2.08}, "principal_values_in_HSE06_MHz": [-15.0, -8.15, -7.86], "axis_of_b_in_HSE06": "0.62 -0.61 -0.50"}, {"nucleus": "²⁹Si", "count": 6, "place_Å": "-3.37 -0.64 2.09", "from_the_nearest_atom_with_the_most_spin_Å": 3.86, "neighbours": "4 Si at 2.34 to 2.36 Å", "spin_on_each_atom": {"HSE06": 0.041, "DD-PBE0": 0.042, "r²SCAN": 0.039, "PBEsol": 0.043, "PBEsol on the mesh": 0.043}, "spin_in_its_sphere_in_HSE06": {"s": 0.002, "p": 0.011, "d": 0.004}, "isotropic_a_MHz": {"PBEsol": -6.64, "PBEsol on the mesh": -8.93}, "axial_b_MHz": {"HSE06": -2.16, "DD-PBE0": -2.11, "r²SCAN": -2.08, "PBEsol": -1.98, "PBEsol on the mesh": -1.91}, "principal_values_in_HSE06_MHz": [-10.8, -4.49, -4.17], "axis_of_b_in_HSE06": "0.63 -0.45 -0.63"}, {"nucleus": "²⁹Si", "count": 3, "place_Å": "-4.75 -4.75 0.73", "from_the_nearest_atom_with_the_most_spin_Å": 5.79, "neighbours": "4 Si at 2.34 to 2.36 Å", "spin_on_each_atom": {"HSE06": 0.02, "DD-PBE0": 0.021, "r²SCAN": 0.021, "PBEsol": 0.022, "PBEsol on the mesh": 0.022}, "spin_in_its_sphere_in_HSE06": {"s": 0.001, "p": 0.009, "d": 0.001}, "isotropic_a_MHz": {"HSE06": -5.82, "DD-PBE0": -5.43, "r²SCAN": -6.85, "PBEsol": -5.32, "PBEsol on the mesh": -6.49}, "axial_b_MHz": {"HSE06": -1.49, "DD-PBE0": -1.52, "r²SCAN": -1.55, "PBEsol": -1.51, "PBEsol on the mesh": -1.46}, "principal_values_in_HSE06_MHz": [-8.8, -4.4, -4.26], "axis_of_b_in_HSE06": "0.58 0.58 -0.57"}, {"nucleus": "²⁹Si", "count": 6, "place_Å": "-6.08 -0.63 4.82", "from_the_nearest_atom_with_the_most_spin_Å": 7.71, "neighbours": "4 Si at 2.35 to 2.36 Å", "spin_on_each_atom": {"HSE06": 0.015, "DD-PBE0": 0.015, "r²SCAN": 0.016, "PBEsol": 0.016, "PBEsol on the mesh": 0.016}, "spin_in_its_sphere_in_HSE06": {"s": 0.001, "p": 0.006, "d": 0.001}, "isotropic_a_MHz": {"PBEsol": -3.51, "PBEsol on the mesh": -5.61}, "axial_b_MHz": {"HSE06": -1.03, "DD-PBE0": -1.09, "r²SCAN": -1.11, "PBEsol": -1.15, "PBEsol on the mesh": -0.87}, "principal_values_in_HSE06_MHz": [-5.47, -2.44, -2.31], "axis_of_b_in_HSE06": "-0.67 0.33 0.67"}, {"nucleus": "²⁹Si", "count": 3, "place_Å": "-0.64 -3.40 -3.39", "from_the_nearest_atom_with_the_most_spin_Å": 3.69, "neighbours": "4 Si at 2.32 to 2.36 Å", "spin_on_each_atom": {"HSE06": 0.008, "DD-PBE0": 0.01, "r²SCAN": 0.007, "PBEsol": 0.012, "PBEsol on the mesh": 0.012}, "spin_in_its_sphere_in_HSE06": {"s": -0.001, "p": -0.001, "d": 0.003}, "isotropic_a_MHz": {"HSE06": 3.18, "DD-PBE0": 2.52, "r²SCAN": 1.99, "PBEsol": 1.69, "PBEsol on the mesh": 1.44}, "axial_b_MHz": {"HSE06": -0.49, "DD-PBE0": -0.55, "r²SCAN": -0.52, "PBEsol": -0.61, "PBEsol on the mesh": -0.6}, "principal_values_in_HSE06_MHz": [4.0, 3.33, 2.2], "axis_of_b_in_HSE06": "-0.37 0.66 0.66"}], "agreement_between_methods": {"about": "Each is against HSE06. The overlap is 1 − Σ|s − s′|/Σ(|s| + |s′|) over all atoms, and is 1 where their spins are the same. The counts and the mean are over the shells above that have a principal value of 5 MHz or more in HSE06, and the mean is of the changes' sizes, in the principal value whose axis lies nearest to that of HSE06's largest.", "DD-PBE0": {"overlap_of_the_atoms'_spins": 0.95, "shells_with_the_same_sign_of_a": "7 of 7", "same_strongest_shell": true, "mean_change_in_the_largest_principal_value_percent": 10}, "r²SCAN": {"overlap_of_the_atoms'_spins": 0.96, "shells_with_the_same_sign_of_a": "7 of 7", "same_strongest_shell": false, "mean_change_in_the_largest_principal_value_percent": 16}, "PBEsol": {"overlap_of_the_atoms'_spins": 0.89, "shells_with_the_same_sign_of_a": "7 of 7", "same_strongest_shell": true, "mean_change_in_the_largest_principal_value_percent": 18}}, "host_crystal": {"space_group": "Fd-3m", "primitive_cell_Å": ["0.0000 2.7221 -2.7221", "-2.7221 -2.7221 0.0000", "0.0000 2.7221 2.7221"], "supercell_matrix": [[-3, -6, -3], [-3, 0, 3], [-3, 0, -3]], "nearest_image_Å": 16.3}, "run_times": ["a rough start in PBEsol or PBEsol+U, an HSE06 relaxation, and the couplings in HSE06 and then in the three other methods, and in PBEsol on a mesh, in VASP (216 atoms): 8,310 s on 32 vCPUs (AMD EPYC).", "a rough start in PBEsol or PBEsol+U and an HSE06 relaxation of the other state, in VASP (216 atoms): 2,159 s on 32 vCPUs (Intel Xeon)."]}